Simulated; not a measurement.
{"formula": "ZnWO3F2", "space_group": "Cmcm", "property": "point defect", "of": {"defect": "O on F's site"}, "method": {"name": "r²SCAN supercell at one k-point, searched from several starting structures in PBEsol, relaxed in VASP, given its energies by single points in our DFT code, corrected for its size, and set against HSE06's band edges", "program": "VASP 6.6.1 for the supercells' structures, with our DFT code for their energies, our DFT code for the band edges and the permittivity, and pydefect 0.10.1 for the correction", "known_error": "This sort of defect wasn't checked systematically, but donors' levels deeper than 0.1 eV were 0.4 eV from measured ones on average, and anion vacancies' 0.6 eV; formation energies were 0.5 eV off for Schottky and Frenkel pairs, nearly all in halides, and a like calculation of neutral oxygen vacancies was 0.8 eV off. All those tests but the oxygen vacancies' had VASP's energies for the supercells, and not our DFT code's. The cells weren't relaxed again in our DFT code, which would usually change the energies only slightly. A capture's relaxation and emission peak are more sensitive to that."}, "notes": ["Charges from +1 to −1 were calculated, in a supercell of 70 atoms whose images lie 9.6 Å apart. There, at one mean-value k-point, away from Γ, VASP relaxed ten defect structures with PBEsol, and then, with r²SCAN, the best at each charge that the defect held. A relaxation stops, often at its first step in the second functional, once it is predicted to gain under 4 meV more in the first or 8 meV in the second, and that gain is counted. One that runs out of steps may have up to 50 meV left. The size correction (after Kumagai and Oba) uses a static permittivity of 9 to 62 by axis.", "The remaining notes are on the crystal's structure and ground state.", "In a wide-gap oxide of Ti, V, Nb, Ta, Mo or W, the gap in r²SCAN is typically 0 to 15% below the measured edge of absorption, by our tests."], "caution": "Some of these results are doubtful; see the notes after them.", "structure": {"cell": {"a": 3.655, "b": 10.042, "c": 9.627}, "sites": [["Zn", "4a", 0, 0, 0], ["W", "4c", 0, 0.2686, 0.25], ["O", "4c", 0, 0.8136, 0.25], ["O", "8f", 0, 0.157, 0.11], ["F", "8f", 0, 0.4296, 0.1095]], "relaxed_in": "r²SCAN", "starting_structure": "a calculated one from the Open Quantum Materials Database"}, "values": {"host_band_gap_eV": 5.04, "stable_charges": [1, 0, -1], "transition_levels": [{"charges": "+1/0", "above_valence_band_eV": null, "below_conduction_band_eV": null}, {"charges": "0/-1", "above_valence_band_eV": 1.88, "below_conduction_band_eV": 3.16}], "formation_energy_with_fermi_level_at_valence_band_top_eV": {"+1": null, "0": 1.96, "-1": 3.84}, "formation_energy_with_fermi_level_in_mid_gap_eV": 1.32, "growth_for_these_energies": {"favours_the_defect": "most", "chemical_potentials_from_elements_at_0_K_eV": {"O": -1.1, "F": -2.64}, "in_equilibrium_with": ["the phases into which the crystal would decompose, in its place", "O₂ gas at 1000 K and 1 bar", "solid ZnF₂ from the Materials Project", "solid WO₃ from the Materials Project", "solid ZnWO₄ from the Materials Project"]}, "opposite_growth": {"chemical_potentials_from_elements_at_0_K_eV": {"O": -2.29, "F": -3.06}, "in_equilibrium_with": ["the phases into which the crystal would decompose, in its place", "solid WO₃ from the Materials Project", "solid W₉O₂₆ (structure by analogy)", "solid WO₂F₂ from the Materials Project"], "adds_to_formation_energy_eV": 0.76}, "unpaired_electrons": {"+1": null, "0": null, "-1": null}, "capture_of_a_carrier": {"charge_before": 0, "captures": "electron", "zero_phonon_line_eV": 3.16, "relaxation_energy_eV": 1.67, "mean_phonon_energy_meV": 46, "huang_rhys_factor": 36.5, "classical_barrier_to_nonradiative_capture_eV": 0.33, "emission_peak_if_radiative_eV": 1.49, "emission_width_at_300_K_eV": 0.77}}, "ground_state": {"method": "r²SCAN", "program": "our DFT code", "energy_above_hull_meV_per_atom": 14, "magnetic_order": "none"}, "notes_on_the_results": {"notes": ["Aligned by the mean electrostatic potential, HSE06's valence-band top lies 0.82 eV below r²SCAN's, and its conduction-band bottom 0.42 eV above r²SCAN's, whose gap is 3.81 eV with the supercell's settings. These values leave out spin–orbit coupling, which narrows the ground state's gap by 0.03 eV. Unless it is said below, a deep level stays put while those edges move, so its depth changes by that edge's shift.", "The formation energies and levels are from single points in our DFT code with r²SCAN, at the same k-point, on the structures that VASP relaxed: the perfect cell's and the defect's at charges of +1, 0 and −1. The elements' energies are our DFT code's too, as the chemical potentials are. The structures, the spins, the orbitals that decide which states count and the relaxation that follows a capture are VASP's. So are r²SCAN's own gap and band edges above, and the energy by which the perfect crystal traps a carrier, which therefore compares only roughly with the energies here.", "At a charge of −1, it has 2 Zn at 1.95 Å, 1 W at 1.95 Å, 2 O at 2.58 Å and 1 F at 2.65 Å, where F had 1 W at 2.11 Å, 2 Zn at 2.22 Å, 1 F at 2.54 Å and 2 O at 2.55 Å. At a charge of 0, with one unpaired electron and 78% of the atoms' spin on one O, it has 2 Zn at 2.08 Å, 1 W at 2.15 Å, 3 O at 2.49 to 2.68 Å and 1 F at 2.55 Å, where F had 1 W at 2.11 Å, 2 Zn at 2.22 Å, 1 F at 2.54 Å and 2 O at 2.55 Å. At a charge of +1, with two unpaired electrons and 53% of the atoms' spin on one O, it has 1 W at 2.15 Å, 2 Zn at 2.26 Å, 3 O at 2.57 Å and 1 F at 2.57 Å, where F had 1 W at 2.11 Å, 2 Zn at 2.22 Å, 1 F at 2.54 Å and 3 O at 2.55 to 2.74 Å.", "These energies put the crystal 14 meV per atom above its competing phases of other formulas, which is within the functional's error, so it is taken as level with them, which narrows the chemical potentials' range or fixes them.", "At a charge of 0 the defect can capture an electron from the conduction-band bottom, which frees 3.16 eV. The atoms then move, by 5.2 amu^½ Å in mass-weighted distance, and give 1.67 eV to phonons, so the emission peaks at 1.49 eV. Of that relaxation, 0.46 eV is the correction for the cell's size, mostly for the ions' polarisation beyond it. The motion and its forces are only those within the cell. By the forces that set off that motion, the phonons' mean energy is 46 meV, and so the Huang–Rhys factor is 37. That makes the band 0.65 eV wide at half its height in the cold, and 0.77 eV at 300 K. The two states' parabolas cross 0.33 eV up, which is the classical barrier to capture without light. Any error in HSE06's gap passes into these energies. Stiff modes rule the phonons' mean energy, so the Huang–Rhys factor is a lower bound. The electron is taken from its band's edge, though by this method it first traps itself in this crystal, by 0.40 eV, which would lower the zero-phonon line by as much. In our tests in GaN, this method's emission peaks were 0.15 to 0.9 eV too low.", "At a charge of +1 at least one starting structure didn't settle, or rearranged the whole cell, and is left out.", "F₂ and O₂ are taken as no richer than at 1000 K and 1 bar, and all else is at 0 K. With the Fermi level less than 1.20 eV below the conduction-band bottom its energy is below zero, so it would form until it had pushed the Fermi level back.", "By this method, the last hole at a charge of +1 is bound hardly more deeply, if at all, than one that traps itself in the perfect crystal, which gains 1.04 eV with its self-interaction avoided. So it may belong or pass to the host, and that charge may not be stable. Each charge's spin was chosen at a k-point that splits degenerate levels, and in PBEsol unless another came close there, so a higher one may be the true one. Only the nearest neighbours are listed, so longer bonds may be left out. In such a compound of W, HSE06's gap may be too wide as well as too narrow, and the levels' depths err with it. The edges' error also passes into the formation energies of charged states, and of those with a shallow or localised carrier.", "At a charge of +1 this O may be lower if it bonds to a chalcogen atom of the host's, which the search didn't try at that charge. So the values that this is likeliest to change aren't given, and the others are for the structures that were found.", "With two or more holes, this defect may have a lower structure than the search found, since the atoms around it can then bond or move in more ways than were tried. So the values that this is likeliest to change aren't given, and the others are for the structures that were found.", "The remaining notes are on the crystal's structure and ground state.", "The crystal's relaxation began in space group P2_1/m with 14 atoms in the primitive cell, and ended within 0.03 Å of the higher symmetry of space group Cmcm."]}, "run_times": {"this_property": ["Our DFT code, r²SCAN single point, 2 runs (14 atoms): 8 s (60 k-points) and 16 s (234 k-points) on 4 vCPUs (AMD EPYC).", "Our DFT code, HSE06 single point with band energies (14 atoms, 30 k-points, bands at 7 k-points): 61 s on 16 vCPUs (AMD EPYC).", "Our DFT code, r²SCAN single point with band energies (14 atoms, 108 k-points, bands at 4 k-points): 12 s on 4 vCPUs (AMD EPYC).", "Our DFT code, r²SCAN DFPT Γ-point phonons, permittivity and Born charges with their ground state (14 atoms, 60 k-points, further k-points of its own for the field's response): 36 s on 16 vCPUs (AMD EPYC).", "pydefect, finite-size charge corrections, 11 runs: 2 to 3 s each on 4 vCPUs, summing to 25 s.", "Our DFT code, r²SCAN single point, 4 runs (70 atoms, 1 k-point): from 16 s to 53 s (spin-polarised, charged cell) on 4 vCPUs (Intel Xeon), summing to 2.3 min.", "Its runs, timed or not, include those on the perfect crystal, and any on an element, but not those behind its hull of competing phases."]}}